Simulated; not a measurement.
{"formula": "MgMn2(PO4)2F2", "space_group": "P1", "property": "Bader charges", "method": {"name": "r²SCAN+U (U = 1.7 eV on Mn), with Bader's analysis of the density", "program": "our DFT code", "known_error": "In our tests on over 100 crystals, our DFT code's and VASP's mean charges of an element differed by 0.01 e in the median, and by about 0.3 e at most, in perchlorates, where our DFT code's match a calculation with all the electrons."}, "notes": ["Sites are numbered by element in the order of the structure's list, and are given only where an element's atoms differ by 0.05 e or more.", "A Bader charge is not an oxidation state: in a salt it's usually smaller, and in an alloy it also counts how the atoms share the space.", "Our own script averages the atoms' charges, and gives any maximum of the density on a bond between two like atoms of a non-metal or metalloid to those atoms.", "The remaining notes are on the crystal's structure and ground state.", "In our tests on oxides, the gap in r²SCAN with a U missed measured ones by 0.5 eV on average, and was about as often too wide as too narrow.", "r²SCAN+U can choose the wrong magnetic order, or give one to a crystal that really has none."], "caution": "The crystal's structure or ground state is in some doubt; see the notes after the results.", "structure": {"cell": {"a": 5.187, "b": 5.238, "c": 7.266, "alpha": 102, "beta": 109.03, "gamma": 103.29}, "sites": [["Mg", "1a", 0, 0, 0], ["Mn", "1a", -0.0373, 0.629, 0.3143], ["Mn", "1a", 0.4442, 0.1099, 0.7936], ["P", "1a", 0.3632, 0.6682, 0.0464], ["P", "1a", 0.5581, 0.5615, 0.5732], ["O", "1a", 0.2233, 0.7848, 0.1916], ["O", "1a", 0.2304, 0.4784, 0.4582], ["O", "1a", 0.2622, 0.8113, 0.8806], ["O", "1a", 0.2528, 0.3545, 0.9698], ["O", "1a", 0.6285, 0.3956, 0.7243], ["O", "1a", 0.6895, 0.8637, 0.7104], ["O", "1a", 0.6863, 0.4922, 0.4149], ["O", "1a", 0.6963, 0.7721, 0.138], ["F", "1a", 0.1296, -0.0078, 0.5508], ["F", "1a", 0.7771, 0.2421, 0.0549]], "relaxed_in": "r²SCAN+U (U = 1.7 eV on Mn)", "starting_structure": "a calculated one from the Materials Project"}, "values": {"mean_charges_e": {"Mg": 1.79, "Mn": 1.98, "P": 3.88, "O": -1.5, "F": -0.76}, "charges_of_unlike_sites_e": {"O1": -1.51, "O2": -1.45, "O3": -1.51, "O4": -1.57, "O5": -1.42, "O6": -1.57, "O7": -1.46, "O8": -1.5, "F1": -0.71, "F2": -0.81}, "mean_basin_volumes_Å3": {"Mg": 5.2, "Mn": 7.7, "P": 2.8, "O": 14.9, "F": 13.0}}, "ground_state": {"method": "r²SCAN+U", "program": "our DFT code", "energy_above_hull_meV_per_atom": 67, "magnetic_order": "ferromagnetic", "kind_of_order_is_decided_in_this_method": false}, "notes_on_the_results": {"notes": ["The remaining notes are on the crystal's structure and ground state.", "The crystal's relaxation moved far from the starting structure.", "Another structure of this formula, one from the Materials Project in space group P-1, lies 11 meV per atom below the crystal.", "The magnetic order is undecided, since the lowest states are too close to rank with confidence.", "The gap depends on the order: in r²SCAN+U and on the same k-points, another state, with opposed spins and no net moment, has a gap that is 0.31 eV wider."]}, "run_times": {"this_property": ["Our DFT code, r²SCAN+U single point with Bader charges (15 atoms, 270 k-points, spin-polarised): 63 s on 16 vCPUs (AMD EPYC)."]}}